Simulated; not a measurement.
{"formula": "Sc3MgIr4", "space_group": "R-3m", "property": "electric field gradients and quadrupole couplings", "method": {"name": "r²SCAN", "program": "dft", "known_error": "These runs use's own PAW data, which differ from the ground state's."}, "notes": ["The gradients are for atoms at rest. Vzz is the tensor's principal value of largest size. A coupling is the size of eQVzz/h, for the isotope's tabulated quadrupole moment Q (Stone, IAEA, INDC(NDS)-0833, 2021). A site's number counts its element's sites in the structure's order.", "Spin–orbit coupling is left out, which can move the gradients at and beside Ir. In our tests it moved some heavy elements' by next to nothing, and Bi's in Bi₂Se₃ by over half."], "caution": "Some of these results are doubtful; see the notes after them.", "structure": {"cell": {"a": 4.502, "c": 22.006}, "sites": [["Sc", "3a", 0, 0, 0], ["Sc", "6c", 0, 0, 0.2471], ["Mg", "3b", 0, 0, 0.5], ["Ir", "6c", 0, 0, 0.1243], ["Ir", "6c", 0, 0, 0.3746]], "relaxed_in": "r²SCAN", "starting_structure": "a calculated one from the Alexandria database"}, "values": {"sites": {"Sc1": {"Vzz_1e21_V_per_m2": 0.05, "asymmetry": 0.0, "isotope": "45Sc", "quadrupole_coupling_size_MHz": 0.281, "highest_NQR_line_MHz": 0.06}, "Sc2": {"Vzz_1e21_V_per_m2": 0.11, "asymmetry": 0.0, "isotope": "45Sc", "quadrupole_coupling_size_MHz": 0.611, "highest_NQR_line_MHz": 0.131}, "Mg": {"Vzz_1e21_V_per_m2": -0.03}, "Ir1": {"Vzz_1e21_V_per_m2": 7.28, "asymmetry": 0.0, "Vzz_axis": "along c (towards a neighbouring Sc)", "isotope": "191Ir", "quadrupole_coupling_size_MHz": 144, "highest_NQR_line_MHz": 71.8}, "Ir2": {"Vzz_1e21_V_per_m2": -4.54, "asymmetry": 0.0, "Vzz_axis": "along c (along its bonds to Mg and Sc)", "isotope": "191Ir", "quadrupole_coupling_size_MHz": 89.5, "highest_NQR_line_MHz": 44.7}}}, "ground_state": {"method": "r²SCAN", "program": "dft", "energy_above_hull_meV_per_atom": 0, "magnetic_order": "none"}, "notes_on_the_results": {"notes": ["By Löwdin's projections in the DFT code, Ir1's d orbitals hold 8.28 electrons, and dxy + dx²−y² − (dxz + dyz)/2 − dz² is +0.06, with z along the axis of Vzz; Ir2's d orbitals hold 8.18 electrons, and dxy + dx²−y² − (dxz + dyz)/2 − dz² is −0.05, with z along the axis of Vzz. These counts move charge from anions to cations, so they compare only between sites with like neighbours, and to about 0.03 electron. A positive imbalance makes Vzz more positive, but uneven p orbitals, which aren't counted, often outweigh it.", "The gradient at Ir1 and Ir2 is less sure than the known error says.", "At Sc1, Sc2 and Mg, a coarser mesh of k-points may change the gradient by up to a quarter, or by 0.04 × 10²¹ V/m² where it is small.", "At Mg the asymmetry comes out as 0.00, and 25Mg's coupling and highest NQR line as 0.149 and 0.045 MHz. Only Vzz is given as a value, and it shows only that the gradient is near zero, since in a metal so small a one may be mostly the k-mesh's noise."]}, "run_times": {"this_property": ["r²SCAN single point with electric field gradients (8 atoms, 2,916 k-points): 2.2 min on 4 vCPUs (Intel Xeon).", "r²SCAN single point with electric field gradients on a coarser k-mesh as a check (8 atoms, 1,372 k-points): 55 s on 4 vCPUs (Intel Xeon).", "r²SCAN single point (8 atoms, 864 k-points): 25 s on 4 vCPUs (AMD EPYC).", "Together these used 14 vCPU-minutes."]}}